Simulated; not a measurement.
{"formula": "Ge(PO4)(OH)", "space_group": "P2_1/c", "property": "refractive index and optical absorption", "method": {"name": "r²SCAN by independent particles, moved to HSE06's gap, without excitons, local fields, phonons or spin–orbit coupling", "program": "dft", "known_error": "In our tests on 54 crystals with direct gaps over 1.2 eV, it missed the refractive index measured below the gap by 3% on average, while Abbe numbers were about a quarter too high, and absorption near the edge was often only half the measured."}, "notes": ["The remaining notes are on the crystal's structure and ground state.", "The gap in r²SCAN is typically 20 to 30% too narrow, by our tests."], "values": {"refractive_index_at_long_wavelengths": 1.69, "electronic_permittivity": 2.85, "refractive_index_at_589_nm": 1.7, "refractive_index_at_589_nm_by_polarisation": {"at 12° from c": 1.69, "at 18° from a": 1.7, "along b": 1.72}, "birefringence_at_long_wavelengths": 0.033, "birefringence_at_589_nm": 0.033, "abbe_number": 76, "onset_of_direct_absorption_at_1_per_μm_eV": 6.51, "onset_above_band_gap_eV": 0.87, "onset_of_direct_absorption_at_10_per_μm_eV": 7.37, "direct_absorption_at_589_nm_per_μm": 0, "efficiency_of_an_ideal_solar_cell_0.5_μm_thick_by_direct_absorption_percent": 0.0}, "structure": {"cell": {"a": 7.079, "b": 6.987, "c": 7.172, "beta": 120.24}, "sites": [["Ge", "4e", 0.2468, 0.2481, 0.2474], ["H", "4e", 0.2052, 0.0203, 0.9747], ["P", "4e", 0.2519, 0.6268, 0.0025], ["O", "4e", 0.0602, 0.731, 0.403], ["O", "4e", 0.2368, 0.5009, 0.1693], ["O", "4e", 0.2429, 0.1563, 0.9948], ["O", "4e", 0.2535, 0.5041, 0.8262], ["O", "4e", 0.4507, 0.7413, 0.6071]], "relaxed_in": "r²SCAN", "starting_structure": "a guess, made by putting other elements into another crystal's structure, and relaxing or resizing it with learned potentials"}, "ground_state": {"method": "r²SCAN", "program": "dft", "energy_above_hull_meV_per_atom": 0, "magnetic_order": "none"}, "notes_on_the_results": {"notes": ["Every transition is moved up by 1.22 eV, which makes the least direct gap 5.64 eV, as in HSE06. That is also its band gap.", "The transition across r²SCAN's least direct gap, at Γ, is forbidden or nearly so: its Kane energy 2|p|²/m is under 0.01 eV. The first transition at that point whose mean Kane energy is 1 eV or more lies 1.14 eV higher.", "Direct absorption that is under 1 per μm, but can still matter in a thick piece, begins at the least direct gap of 5.64 eV.", "Some polarisation reaches 1 per μm at 6.35 eV, and at 6.90 eV all of them do, a spread of 0.55 eV. The first polarisation lies perpendicular to the bc plane and the last along b, 90° apart.", "Up to 13 eV, the mean ε₂, smoothed by 0.1 eV, has peaks of 1.2 at 8.8 eV and 3.8 at 12.0 eV.", "The onsets share the error of HSE06's gap. In our tests on crystals other than halides to which it gave 4 to 6 eV, HSE06 missed 14 measured band gaps by 0.4 eV on average, nearly always too narrow, and 28 edges of absorption by as much, either way."]}, "run_times": {"this_property": ["HSE06 single point with band energies (32 atoms, 20 k-points, bands at 6 k-points): 14 s on 16 vCPUs (AMD EPYC).", "r²SCAN single point with independent-particle optics (32 atoms, 60 k-points, 30-point k-mesh for the optics, 176 bands, k·p interpolation between the k-points): 26 s on 16 vCPUs (Intel Xeon).", "r²SCAN single point with independent-particle optics (32 atoms, 60 k-points, 1 k-point for the optics, 49 empty bands): 7 s on 16 vCPUs (AMD EPYC).", "Together these used 13 vCPU-minutes."]}}